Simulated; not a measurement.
{"formula": "K14Fe4O13", "space_group": "P2_1/c", "property": "relaxed structure and formation energy", "method": {"name": "r²SCAN+U (U = 2.5 eV on Fe)", "program": "dft", "known_error": "On oxides and halides with a U in our tests, it missed measured formation enthalpies by 0.03 eV per atom and volumes by 1% on average. Its competing phases and elements may have used any of our builds. Put on one zero, their energies agreed within 0.13 meV per atom in nine of ten, but about one magnetic run in fifty ended in another state."}, "notes": ["A learned potential took the relaxation's first steps, and DFT finished it. No distortion of lower symmetry was looked for, except any that an order of spins or orbitals brings, so the crystal may be unstable against one.", "The hull is built from a list of measured and predicted phases of these elements, in the same method. Most of those were relaxed by a learned potential and then loosely by DFT, which in a few left the potential's cell as it was.", "The energies of the metals with a U, and of O₂, F₂ and Cl₂, each have a shift that is fitted to measured formation enthalpies.", "A label such as K1 counts that element's sites, in the structure's order.", "The formation energy is relative to bcc K, Fe's fitted energy and O₂'s fitted energy.", "Our list of phases has no other structure of this formula, so none was compared.", "Its gap is called direct or indirect in the zone of the magnetic cell, which is twice as large as the crystal's primitive cell and folds its bands.", "In our tests on oxides, the gap in r²SCAN with a U missed measured ones by 0.5 eV on average, and was about as often too wide as too narrow.", "r²SCAN+U can choose the wrong magnetic order, or give one to a crystal that really has none."], "structure": {"cell": {"a": 6.672, "b": 29.549, "c": 6.683, "beta": 119.08}, "sites": [["K", "4e", 0.2183, 0.114, 0.4572], ["K", "4e", 0.2218, 0.7192, 0.945], ["K", "4e", 0.2241, 0.229, 0.4425], ["K", "4e", 0.229, 0.001, 0.4582], ["K", "4e", 0.2388, 0.6117, 0.9556], ["K", "4e", 0.3534, 0.0504, 0.0034], ["K", "4e", 0.3696, 0.6513, 0.5018], ["Fe", "4e", 0.1492, 0.1636, 0.0016], ["Fe", "4e", 0.1552, 0.5544, 0.4994], ["O", "2a", 0, 0, 0], ["O", "4e", 0.0271, 0.1037, 0.9982], ["O", "4e", 0.0611, 0.7063, 0.4985], ["O", "4e", 0.1708, 0.1718, 0.7326], ["O", "4e", 0.1748, 0.5566, 0.2301], ["O", "4e", 0.4324, 0.1696, 0.2718], ["O", "4e", 0.4408, 0.5567, 0.7659]], "relaxed_in": "r²SCAN+U (U = 2.5 eV on Fe)", "before_relaxation": {"source": "a measured one from the Crystallography Open Database", "space_group": "P2_1/c", "cell": {"a": 6.718, "b": 29.562, "c": 6.721, "beta": 119.41}, "sites": [["K", "4e", 0.2182, 0.1142, 0.4578], ["K", "4e", 0.2241, 0.7198, 0.9485], ["K", "4e", 0.2253, 0.2295, 0.4456], ["K", "4e", 0.2298, 0.0009, 0.4596], ["K", "4e", 0.2401, 0.6119, 0.9571], ["K", "4e", 0.352, 0.0503, 0.0012], ["K", "4e", 0.3702, 0.6512, 0.5021], ["Fe", "4e", 0.1475, 0.1637, 0.0009], ["Fe", "4e", 0.1542, 0.5544, 0.4994], ["O", "2a", 0, 0, 0], ["O", "4e", 0.0275, 0.1036, 0.9989], ["O", "4e", 0.0629, 0.706, 0.5016], ["O", "4e", 0.1686, 0.1715, 0.7346], ["O", "4e", 0.1744, 0.5566, 0.2334], ["O", "4e", 0.4289, 0.1705, 0.2684], ["O", "4e", 0.4381, 0.5568, 0.7646]]}}, "values": {"formation_energy_eV_per_atom": -1.623, "energy_above_hull_meV_per_atom": 0, "band_gap_eV": 2.5, "gap_is_direct": true, "least_direct_gap_eV": 2.5, "density_g_per_cm3": 2.82, "volume_Å3_per_atom": 18.57, "magnetic_order": "antiferromagnetic", "kind_of_order_is_decided_in_this_method": true, "net_moment_μB_per_formula_unit": 0.0, "dimensions_of_bonding": 3, "is_polar": false, "nearest_neighbours_Å": {"Fe–O": 1.87, "K–O": 2.55}, "neighbours": {"K1, K4 and K5": "5 O at 2.64 to 2.98 Å", "K2": "4 O at 2.55 to 2.69 Å [KO₄, with angles of 70 to 132°]", "K3": "6 O at 2.70 to 3.57 Å, 6 K at 3.23 to 3.56 Å and 2 Fe at 3.27 and 3.35 Å", "K6": "4 O at 2.67 to 2.78 Å [KO₄, with angles of 68 to 137°; 2 more O at 3.53 to 3.56 Å]", "K7": "6 O at 2.61 to 3.24 Å and 2 Fe at 3.20 and 3.24 Å", "Fe1 and Fe2": "4 O at 1.87 to 1.94 Å [FeO₄ tetrahedron, angles 107 to 114°]", "O1 and O2": "2 Fe at 1.90 to 1.94 Å (164 to 180° apart) and 4 K at 2.67 to 3.00 Å", "O3": "1 Fe at 1.89 Å and 5 K at 2.55 to 2.86 Å", "O4 and O7": "1 Fe at 1.87 to 1.89 Å and 6 K at 2.64 to 3.22 Å", "O5 and O6": "1 Fe at 1.87 to 1.88 Å and 6 K (5 at 2.61 to 2.87 and 1 at 3.24 to 3.57 Å)"}, "shortest_distances_of_other_pairs_Å": {"K–K": 3.18, "Fe–Fe": 3.81}, "lowest_mixture_of_other_formulas": [{"formula": "K17Fe5O16", "space_group": "Cm", "share_of_atoms": 0.919, "formation_energy_eV_per_atom": -1.629, "structure_is_from": "the Materials Project"}, {"formula": "K5FeO4", "space_group": "Pbca", "share_of_atoms": 0.081, "formation_energy_eV_per_atom": -1.542, "structure_is_from": "the Materials Project"}], "energy_above_that_mixture_meV_per_atom": -1}, "measured": ["Measured at an unlisted temperature: a = 6.718 Å, b = 29.562 Å, c = 6.721 Å and β = 119.41° (Müller and Hoppe, Zeitschrift für anorganische und allgemeine Chemie 580, 57, 1990; COD 1541271). The relaxed volume is 1.0% smaller. In the measured cell, the relaxed fractional coordinates put every atom within 0.04 Å of its measured place.", "Measured: volume 18.75 Å³/atom (diffraction)."], "notes_on_the_results": {"notes": ["Through its 4 O, Fe1 shares a corner with 1 Fe (Fe–O–Fe 164°). Through its 4 O, Fe2 shares corners with 2 Fe (Fe–O–Fe 164 to 180°). That count leaves out K.", "The relaxed crystal is itself among the listed phases, one from the Materials Project, and the Materials Project or the COD lists a sample in its space group.", "Occupations of the d shells' natural orbitals, out of 1 for each spin, with U = 2.5 eV on Fe: Fe1, majority 1.00 × 2, 0.99 × 3 and minority 0.24, 0.23, 0.21, 0.14 × 2; Fe2, majority 1.00 × 2, 0.99 × 3 and minority 0.24 × 2, 0.22, 0.15, 0.14."]}, "run_times": {"relaxation_and_ground_state": ["The learned potential PET-OMat, first guess at the structure, which DFT may not use (62 atoms): 13 s on 4 vCPUs (AMD EPYC).", "r²SCAN+U single point, 54 runs: from 13 s (62 atoms, 9 k-points, light settings) to 4.1 min (124 atoms, 20 k-points, spin-polarised) on 16 vCPUs, summing to 38 min.", "r²SCAN+U relaxation, 2 runs (spin-polarised, 5 steps): 60 s (62 atoms, 12 k-points) and 2.2 min (124 atoms, 6 k-points) on 16 vCPUs.", "r²SCAN+U single point with band energies, 2 runs (124 atoms, 20 k-points, spin-polarised): 10 min (bands at 31 k-points) and 14 min (bands at 43 k-points) on 16 vCPUs.", "Together these used 17 vCPU-hours."]}}